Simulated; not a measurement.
{"formula": "GaAsO4", "space_group": "P3_121", "property": "relaxed structure and ground state", "method": {"name": "r²SCAN0", "program": "dft", "in_general": "The crystal is relaxed with density functional theory in a plane-wave PAW code, using r²SCAN0, a hybrid of r²SCAN with a quarter of exact exchange, with spin. DFT starts from a learned potential's guess (PET-MAD or PET-OMat) where that lies near the starting structure, and from the starting structure too where the guess goes far. A few collinear magnetic orders are tried wherever a moment survives, and the relaxation keeps the starting symmetry unless such an order lowers it. All this is at 0 K, for perfectly ordered crystals, without zero-point energy, spin–orbit coupling, a Hubbard U or long-range dispersion forces. Here r²SCAN relaxes each crystal first and searches its magnetic orders. r²SCAN0 then relaxes it again on a coarser k-mesh, and its energy is corrected to the usual mesh by the change that r²SCAN shows between the two. In HSE06, where we tested it, that leaves an error of about 2 meV per atom in an insulator, and up to 20 in a metal. Where both functionals give a crystal no moments and a gap of over 0.15 eV, and r²SCAN shows that the coarser mesh displaces its structure, that is corrected in the same way."}, "values": {"volume_Å3_per_atom": 13.72, "density_g_per_cm3": 4.21, "formation_energy_eV_per_atom": -1.701, "band_gap_eV": 6.79, "least_direct_gap_eV": 6.89, "magnetic_order": "none"}, "structure": {"cell": {"a": 5.007, "c": 11.376}, "sites": [["Ga", "3a", 0.4523, 0, "1/3"], ["As", "3b", 0.4507, 0, "5/6"], ["O", "6c", 0.0871, 0.6855, 0.2819], ["O", "6c", 0.1089, 0.7085, 0.7933]], "relaxed_in": "r²SCAN0", "starting_structure": "a measured one from the Crystallography Open Database", "before_relaxation": {"space_group": "P3_121", "cell": {"a": 4.993, "c": 11.366}, "sites": [["Ga", "3a", 0.4504, 0, "1/3"], ["As", "3b", 0.4499, 0, "5/6"], ["O", "6c", 0.091, 0.6915, 0.2859], ["O", "6c", 0.0955, 0.6965, 0.7912]]}}, "measured": ["Measured at 293 K: a = 4.993 Å and c = 11.366 Å (Revue de Chimie Minerale 20, 338, 1983; COD 1518033). The relaxed volume is 0.7% larger. In the measured cell, the relaxed fractional coordinates put every atom within 0.07 Å of its measured place."], "notes_on_the_results": {"notes": ["Relaxed GaAsO₄: space group P3_121, 18 atoms in the primitive cell, 13.72 Å³ per atom, 4.21 g/cm³", "Neighbours: Ga has 4 O (2 at 1.81 and 2 at 1.82 Å) [GaO₄ tetrahedron, angles 105 to 113°]. As has 4 O (2 at 1.66 and 2 at 1.67 Å) [AsO₄ tetrahedron]. O1 has 1 As at 1.67 Å and 1 Ga at 1.81 Å (As–O–Ga 131°). O2 has 1 As at 1.66 Å and 1 Ga at 1.82 Å (As–O–Ga 130°).", "Formation energy: −1.701 eV per atom, from α-Ga (space group Cmce), grey As (space group R-3m) and O₂ molecules.", "Magnetism: no moments.", "r²SCAN had relaxed the crystal to 13.75 Å³ per atom.", "Band gap (r²SCAN0): 6.79 eV, indirect, from M to Γ. The least direct gap is 6.89 eV, at Γ. On this structure r²SCAN's gap is 4.37 eV, and its least direct gap is 4.45 eV."]}, "run_times": {"this_calculation": ["r²SCAN single point, 4 runs (18 atoms): from 6 s (36 k-points) to 46 s (243 k-points) on 4 vCPUs, summing to 91 s.", "r²SCAN relaxation (18 atoms, 50 k-points, 5 steps): 36 s on 4 vCPUs (AMD EPYC 7R13).", "r²SCAN0 relaxation (18 atoms, 36 k-points, 6 steps): 41 s on 16 vCPUs (AMD EPYC).", "r²SCAN single point with band energies (18 atoms, 50 k-points, bands at 52 k-points): 7 s on 16 vCPUs (AMD EPYC).", "r²SCAN single point with band energies (18 atoms, 50 k-points, bands at 23 k-points): 16 s on 4 vCPUs (AMD EPYC).", "r²SCAN0 single point (18 atoms, 36 k-points): 40 s on 16 vCPUs (AMD EPYC).", "Together these used 33 vCPU-minutes."]}}